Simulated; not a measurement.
{"step": "RhF6* → RhF5* + F*", "covered_by": "Cl*, 12 in the cell, or 7.6 a nm²", "face": "MnP-type RhSi(011)", "about": "Part of a network of reactions for the thermal atomic layer deposition of RhSi on itself. The slab was cut from the crystal at rev-vdW-DF2's lattice (a = 5.570, b = 3.107, c = 6.393 Å), and is 7.0 Å thick, with its lowest 50% of atoms held and Si outermost. In rev-vdW-DF2 it had the lowest surface energy of 38 endings of 9 low-index faces that aren't polar, each in its smallest cell, at chemical potentials midway between those of the film's equilibria with its two neighbouring solids. In rev-vdW-DF2's tests of this slab with Cl, CO and an adatom, a finer k-mesh than the energies' moved an energy of adsorption by up to 0.02 eV (1.2%), and more held layers by 0.05 eV (3.8%), where the percentages are of those energies' mean size. The film is taken to be this form of the crystal, though it may grow in another, or be amorphous.", "method": "Plane-wave PAW DFT in our DFT code. rev-vdW-DF2 made the structures and vibrations, from starts that learned potentials proposed, and r²SCAN+rVV10, optB88-vdW and RPBE are single points on those structures. optB88-vdW is close kin to rev-vdW-DF2, so their agreement shows little. RPBE has no dispersion, so it binds large fragments too weakly, to the slab and to each other. A star marks what is adsorbed. Energies are electronic, with no zero-point energy unless they say so. PET-MAD ran with D3 dispersion. The slab is Rh48Si48, with its lowest 48 atoms held, in a cell of 1.58 nm² by 25 Å, with a dipole correction. Its k-mesh is 2×2 shifted for structures and 2×2 shifted for energies, which are extrapolated from a Gaussian smearing of 0.2 eV. Each energy had a search for lower electronic states. rev-vdW-DF2's also tested for a magnet, and the other methods have spin only where it found one. In a bond or a structure the slab's atoms are marked (s) and the layer's (l), and z is from the slab's highest atom under the layer alone. Atoms count as bonded within 1.22 times the sum of their covalent radii plus 0.1 Å, and hollows of different stacking aren't told apart. Wavenumbers are with the slab held still, so by the reduced mass the stretch of a bond to one of its atoms is too low, by up to about half where that atom is much the lighter. The layer is held still too, so the stretch of a heavy atom's bond to one of its light atoms can be several times too low. The layer's copies are spectators, and whatever the equation names is added to them. Every structure has that same count, which stay whole on the slab but are arranged anew, and its energy is taken against the layer alone, as its own search arranged it, which needn't be the lowest way. What is added can squeeze the spectators into the rest of a small cell, which can cost more than on a wide face at this coverage. Only a metal atom that is added, bare or in a complex, may bond to spectators, and not if one of its ligands is their like. Any other bond to one counts as another species, and so as another step. Whether such a layer would form, or last at a process's temperature, isn't tested here. Each reactant and product is at its lowest found, in a cell of its own with the whole layer. But RhF6* was sought by landing the free molecule, so a lower form may lie behind a barrier. A path may pass through such a form, and the values still count from the given one.", "the_layer_alone_in_rev-vdW-DF2": {"copies_by_their_bonds": {"Cl to 1 Si": 8, "Cl to 2 Rh": 4}}, "search": "The learned potential PET-MAD began 18 scans and 40 guesses with the bonds half made, tried tops in 64 further arrangements of the spectators, and refined the lowest. DFT tried 2 of its lowest paths, and a lower one may exist. Moves between sites, of the spectators too, are taken to be faster than the step.", "known_errors": ["Against 15 barriers of small molecules on Ru, Rh, Ir and NiAl, derived from measurements (three are those of functionals that match molecular beams, one of them RPBE), the mean absolute error was 0.41 eV (46% of the mean size) in rev-vdW-DF2, 0.50 (55%) in r²SCAN+rVV10, 0.35 (39%) in optB88-vdW and 0.16 (18%) in RPBE. On average rev-vdW-DF2 put the 7 from the gas 0.56 eV (77%) too low, the 5 splittings on the surface 0.29 eV (31%) too low and the 3 recombinations 0.28 eV (22%) too high. In rev-vdW-DF2, 29 differences between them of over 0.2 eV (0.87 on average) were 58% off, and 86% had the right sign. So rev-vdW-DF2 missed our pass mark (0.2 eV and 25%, with differences under 50% off and 85% right in sign). RPBE met it. Trends between faces are barely tested. No measured case had a halogen, a precursor or a large ligand, or was on Mo or a silicide.", "In all 26 whole reactions that were checked against tabulated enthalpies (of metal halides, carbonyls and RuO₄), all four methods put the way from the gaseous precursor to the film too far uphill, by a mean 1.6 to 1.9 eV a molecule (47% to 57% of the mean size). Their spread doesn't show this error, and how it's shared among the steps is unknown.", "That check is of clean faces. Among spectators only two values were checked, water's binding among O on Ru and CO's barrier to burning among O on Rh (with 0.44 of a layer, against the measured 0.5), and the mean absolute error was 0.18 eV (20% of the mean size) in rev-vdW-DF2, 0.33 (37%) in r²SCAN+rVV10, 0.18 (21%) in optB88-vdW and 0.27 (30%) in RPBE. These are too few for a pass.", "A lower arrangement may exist. A fragment that is no step's reactant has seldom had such a start.", "Of 161 random states and tops on covered faces, a search twice as long from another seed found one lower by over 0.1 eV for 29 (18%), by 1.12 eV at most, and only a higher one for 25. It found one for 1 of the 2 that had none.", "In 14 random cases with no spin in the narrower cells, VASP's r²SCAN+rVV10 gave the saddles' heights over their two ends within 0.008 eV of this program's on average (1.0% of their mean size), and 0.04 eV at worst."], "outcome": "The top is a saddle that was converged on DFT's forces, with a negative curvature along its mode. DFT relaxations from its two sides gave the structures before and after it. Those could stop at 0.05 eV/Å, so either may be a shelf and no true minimum.", "top_above_the_reactants_eV": {"covered": {"rev-vdW-DF2": 0.24, "r²SCAN+rVV10": 0.19, "optB88-vdW": 0.22, "RPBE": 0.33, "range": "0.14 eV, 57% of their mean size (0.05 eV without RPBE)"}, "clean": {"rev-vdW-DF2": 0.21, "r²SCAN+rVV10": 0.15, "optB88-vdW": 0.18, "RPBE": 0.24}}, "top_above_the_free_molecule_eV": {"covered": {"rev-vdW-DF2": -4.23, "r²SCAN+rVV10": -4.8, "optB88-vdW": -4.44, "RPBE": -2.16, "range": "2.64 eV, 68% of their mean size (0.57 eV without RPBE)", "signs": "agree"}, "clean": {"rev-vdW-DF2": -6.07, "r²SCAN+rVV10": -6.71, "optB88-vdW": -6.41, "RPBE": -5.2}}, "rise_of_the_top_from_the_clean_face_eV": {"rev-vdW-DF2": 1.84, "r²SCAN+rVV10": 1.91, "optB88-vdW": 1.97, "RPBE": 3.04, "range": "1.20 eV, 55% of their mean size (0.13 eV without RPBE)", "signs": "agree"}, "rates": {"about": "By transition-state theory, at kT/h over the highest in free energy of the top and the two sides, with no tunnelling, diffusion or count of equivalent paths. Where two fragments meet, a constant is per site, and is to be multiplied by both coverages. The adsorbate's atoms vibrate harmonically on a rigid slab, with imaginary modes and those under 50 cm⁻¹ raised to that, which understates the entropy of what is loosely bound. They leave out the layer's own vibrations and the entropy of its arrangements. The products apart have no energy here, so no rise to them is counted.", "°C": [200, 300, 400], "forward": {"rev-vdW-DF2_zero_point_change_to_the_top_eV": -0.02, "rev-vdW-DF2_prefactor_over_the_top_at_300_°C_per_s": "4.5e+12", "log10_rate_constant_per_s": {"rev-vdW-DF2": [10.2, 10.6, 11.0], "r²SCAN+rVV10": [10.8, 11.1, 11.4], "optB88-vdW": [10.5, 10.9, 11.2], "RPBE": [9.3, 9.9, 10.4], "range": [1.5, 1.2, 1.0], "range_without_RPBE": [0.6, 0.5, 0.4]}}, "from_the_gas": {"about": "Of an ideal gas that is trapped at every collision, and then either leaves or takes this step, on 15 sites a nm². It assumes a free way to where the path begins, which may be a ready hole in the layer, so the real chance may be orders of magnitude lower.", "collisions_per_site_and_s_at_10_Pa": [5500.0, 5000.0, 4600.0], "log10_chance_per_collision_if_the_way_in_is_free": {"rev-vdW-DF2": [0.0, 0.0, 0.0], "r²SCAN+rVV10": [0.0, 0.0, 0.0], "optB88-vdW": [0.0, 0.0, 0.0], "RPBE": [0.0, 0.0, 0.0], "range": [0.0, 0.0, 0.0], "range_without_RPBE": [0.0, 0.0, 0.0]}}}, "in_rev-vdW-DF2": {"apart": {"RhF6*": "F to 1 Si (×2); F to 1 Rh"}, "along_the_path": {"before": {"eV_against_the_top_on_the_structures_mesh": -0.12, "parting_Rh1–F7_Å": 2.23, "bonded": "F to 1 Si (×2); F to 1 Rh"}, "top": {"eV_against_the_top_on_the_structures_mesh": 0.0, "parting_Rh1–F7_Å": 2.65, "bonded": "F to 1 Si (×2); F to 1 Rh"}, "after": {"eV_against_the_top_on_the_structures_mesh": -0.29, "parting_Rh1–F7_Å": 3.44, "bonded": "F to 1 Si (×2); F to 1 Rh (×2)"}}, "at_the_top": {"bonds_to_the_slab_Å": {"F2–Si(s)": [1.66], "F5–Rh(s)": [2.23], "F7–Si(s)": [1.63]}, "own_bonds_Å": {"Rh1–F2": 2.2, "Rh1–F3": 1.87, "Rh1–F4": 1.87, "Rh1–F5": 2.04, "Rh1–F6": 1.87}, "bader_charge_e": -2.14, "bader_charges_e": {"Rh1": 1.64, "F2": -0.82, "F3": -0.5, "F4": -0.5, "F5": -0.63, "F6": -0.5, "F7": -0.84}, "work_function_eV": {"the_layer_alone": 6.03, "with_it": 6.82}, "moment_of_the_cell_μB": 0.35, "wavenumbers_cm-1": "50i 56 61 78 96 120 139 159 178 188 202 215 226 264 302 396 541 581 593 614 618", "to_the_nearest_spectators_Å": ["F2–Cl(l) 2.98", "F3–Cl(l) 3.02", "F7–Cl(l) 3.18"], "structure_Å": "Rh1 0.00 0.00 2.58; F2 -0.81 1.75 1.52; F3 1.55 1.04 2.43; F4 -0.75 0.81 4.09; F5 0.59 -0.99 0.89; F6 0.63 -1.49 3.50; F7 -2.02 -1.38 1.56; Si(s) -0.79 1.90 -0.13; Rh(s) -0.14 -0.24 -1.08; Si(s) -2.17 -1.42 -0.06; Cl(l) -1.81 4.53 1.09; Cl(l) 3.75 -1.00 2.02; Cl(l) -0.91 -4.32 1.07"}}, "doubts": ["The barrier to getting through the layer from the gas has no estimate here, and may be what limits this step.", "Some of these results are doubtful; see the notes after them."], "notes_on_the_results": {"doubts": ["In rev-vdW-DF2 1 of 4 starts of RhF6* didn't stay as they were. The lowest of those became RhF4* + 2 F*, 0.48 eV below the given state, which may be short-lived.", "On PET-MAD 8 of 56 starts of RhF6* broke up, so it may split where it reaches the slab, as most of those starts put it in a ready hole in the layer. Its state is only the lowest that stayed whole.", "On PET-MAD 75 of 112 starts of RhF6* on the clean face broke up, so it may split as it lands. Its state is only the lowest that stayed whole."]}, "run_times": ["a search for a fragment's layers with the learned potential PET-MAD (116 atoms): 2,883 s on 16 vCPUs (AMD EPYC).", "anneals by molecular dynamics, and relaxations with a learned potential, and not DFT (108 atoms): 26 s on one shared H100.", "relaxations with a learned potential, and not DFT (108 atoms): 1 s on one shared H100.", "rev-vdW-DF2 relaxation of a slab in our DFT code, 5 runs (108 atoms): 94 to 273 s each on 16 vCPUs (AMD EPYC, Intel Xeon).", "rev-vdW-DF2 single point on a slab in our DFT code, with a search for lower electronic states, 4 runs (108 to 115 atoms): 34 to 842 s each on 16 vCPUs (AMD EPYC, Intel Xeon).", "a search for a fragment's poses with the learned potential PET-MAD (103 atoms): 1,405 s on 16 vCPUs (AMD EPYC).", "a search for a step's saddles with the learned potential PET-MAD, 2 runs (103 to 115 atoms): 1,353 to 1,529 s each on 16 vCPUs (AMD EPYC, Intel Xeon).", "a search for a fragment's poses among spectators with the learned potential PET-MAD (115 atoms): 460 s on 16 vCPUs (AMD EPYC).", "rev-vdW-DF2 search for a saddle and its ends in our DFT code, with the learned potential PET-MAD choosing the steps (115 atoms): 4,436 s on 16 vCPUs (AMD EPYC).", "r²SCAN+rVV10 single point on a slab in our DFT code, with a search for lower electronic states, 2 runs (108 to 115 atoms): 386 to 1,128 s each on 16 vCPUs (Intel Xeon).", "optB88-vdW single point on a slab in our DFT code, with a search for lower electronic states, 2 runs (108 to 115 atoms): 28 to 511 s each on 16 vCPUs (AMD EPYC).", "RPBE single point on a slab in our DFT code, with a search for lower electronic states, 2 runs (108 to 115 atoms): 33 to 357 s each on 16 vCPUs (AMD EPYC).", "rev-vdW-DF2 force constants of an adsorbate by finite differences in our DFT code, 2 runs (115 atoms): 726 to 1,433 s each on 16 vCPUs (AMD EPYC)."]}